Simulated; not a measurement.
{"formula": "InTa5S8", "space_group": "C2/m", "property": "Bader charges", "method": {"name": "r²SCAN, with Bader's analysis of the density", "program": "our DFT code", "known_error": "In our tests on over 100 crystals, our DFT code's and VASP's mean charges of an element differed by 0.01 e in the median, and by about 0.3 e at most, in perchlorates, where our DFT code's match a calculation with all the electrons."}, "notes": ["Sites are numbered by element in the order of the structure's list, and are given only where an element's atoms differ by 0.05 e or more.", "A Bader charge is not an oxidation state: in a salt it's usually smaller, and in an alloy it also counts how the atoms share the space.", "Our own script averages the atoms' charges, and gives any maximum of the density on a bond between two like atoms of a non-metal or metalloid to those atoms.", "Electrons between the atoms, as in an electride, count as an atom's unless the density has a maximum there.", "The values leave out spin–orbit coupling."], "structure": {"cell": {"a": 17.757, "b": 3.331, "c": 9.334, "beta": 106.26}, "sites": [["In", "2a", 0, 0, 0], ["Ta", "2d", 0, 0.5, 0.5], ["Ta", "4i", 0.1805, 0, 0.5006], ["Ta", "4i", 0.2121, 0, 0.8726], ["S", "4i", 0.083, 0, 0.6645], ["S", "4i", 0.2506, 0, 0.3086], ["S", "4i", 0.3517, 0, 0.0066], ["S", "4i", 0.4121, 0, 0.664]], "relaxed_in": "r²SCAN", "starting_structure": "a calculated one from the Alexandria database"}, "values": {"mean_charges_e": {"In": 0.72, "Ta": 1.65, "S": -1.12}, "charges_of_unlike_sites_e": {"Ta1": 2.0, "Ta2": 1.58, "Ta3": 1.54, "S1": -1.12, "S2": -1.21, "S3": -1.07, "S4": -1.08}, "mean_basin_volumes_Å3": {"In": 26.2, "Ta": 13.0, "S": 21.7}}, "ground_state": {"method": "r²SCAN", "program": "our DFT code", "energy_above_hull_meV_per_atom": 91, "magnetic_order": "none"}, "run_times": {"this_property": ["Our DFT code, r²SCAN single point with Bader charges (14 atoms, 400 k-points): 12 s on 16 vCPUs (AMD EPYC)."]}}